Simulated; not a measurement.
{"formula": "C9H9Cl2N3O3S", "space_group": "P-1", "property": "effective masses", "method": {"name": "r²SCAN+rVV10 without spin–orbit coupling or phonons, as the bare bands' conductivity masses, averaged over each edge's carriers at 300 K", "program": "The DFT code and BoltzTraP2 26.3.1"}, "notes": ["A carrier's mass is the harmonic mean over directions.", "The distance to the next band is the least at one k-point, among the states within 0.1 eV of the edge.", "A density-of-states mass gives the effective density of states at 300 K, and can lie under the conductivity mass where a band isn't parabolic.", "Values are capped at 50 mₑ. A heavier mass is only rough, and the interpolation's noise can make it far too light.", "Coordinates of k are in the reciprocal axes of the conventional cell.", "The remaining notes are on the crystal's structure and ground state.", "In a crystal of molecules, the gap in r²SCAN+rVV10 was typically 35 to 45% narrower than by G₀W₀ in our tests."], "structure": {"cell": {"a": 5.26, "b": 8.195, "c": 13.822, "alpha": 93.25, "beta": 97.06, "gamma": 91.88}, "sites": [["C", "2i", -0.0013, 0.122, 0.1355], ["C", "2i", 0.0807, 0.7925, 0.154], ["C", "2i", 0.1013, 0.1263, 0.6056], ["C", "2i", 0.1139, 0.6548, 0.4155], ["C", "2i", 0.1394, 0.1595, 0.9024], ["C", "2i", 0.1794, 0.9939, 0.9107], ["C", "2i", 0.2223, 0.0752, 0.1902], ["C", "2i", 0.2618, 0.9091, 0.1991], ["C", "2i", 0.4078, 0.2021, 0.2423], ["H", "2i", 0.036, 0.7493, 0.872], ["H", "2i", 0.1414, -0.0017, 0.6097], ["H", "2i", 0.2268, 0.4958, 0.6135], ["H", "2i", 0.2666, 0.5705, 0.4285], ["H", "2i", 0.3016, 0.8903, 0.432], ["H", "2i", 0.349, 0.9553, 0.9544], ["H", "2i", 0.3913, 0.319, 0.2086], ["H", "2i", 0.4311, 0.8683, 0.2425], ["H", "2i", 0.393, 0.8334, 0.753], ["O", "2i", 0.0759, 0.2625, 0.3675], ["O", "2i", 0.4407, 0.0941, 0.4163], ["O", "2i", 0.4939, 0.6134, 0.5967], ["N", "2i", 0.1323, 0.3827, 0.6081], ["N", "2i", 0.1373, 0.8174, 0.4173], ["N", "2i", 0.2721, 0.2476, 0.6214], ["S", "2i", 0.3496, 0.2389, 0.3674], ["Cl", "2i", 0.1305, 0.588, 0.1699], ["Cl", "2i", 0.3588, 0.3024, 0.9638]], "relaxed_in": "r²SCAN+rVV10", "starting_structure": "a measured one from the Crystallography Open Database"}, "values": {"electron_mass_mₑ": 8.1, "electron_masses_by_direction_mₑ": {"at 19° from the normal to the bc plane": 5.6, "at 13° from [1−10]": 8.3, "at 3° from c": 15}, "electron_density_of_states_mass_mₑ": 7.6, "effective_density_of_conduction_states_at_300_K_per_cm3": 5.2e+20, "conduction_bottom_at": "zone-boundary point k = (0, 0, 0.5)", "distance_to_the_next_conduction_band_eV": 0.0, "hole_mass_mₑ": 19, "hole_masses_by_direction_mₑ": {"at 26° from [111]": 9.2, "at 13° from a": 34, "at 2° from [01−1]": "over 50"}, "hole_density_of_states_mass_mₑ": 12, "effective_density_of_valence_states_at_300_K_per_cm3": 1e+21, "valence_top_at": "zone-boundary point k = (−0.5, 0.5, 0.5)", "distance_to_the_next_valence_band_eV": 0.02}, "ground_state": {"method": "r²SCAN+rVV10", "program": "dft", "energy_above_hull_meV_per_atom": 284, "magnetic_order": "none"}, "notes_on_the_results": {"notes": ["Holes, whose edge lies at the zone-boundary point k = (−0.5, 0.5, 0.5): 9.25 mₑ at 26° from [111], 33.8 at 13° from a and 57 at 2° from [01−1], with a harmonic mean of 19.3. Their density-of-states mass, with all bands and valleys, is 12.0 mₑ. At the edge's own wavevector, the next band lies 0.15 eV lower. Among the states within 0.1 eV of the edge, that vertical distance falls to about 0.02 eV.", "The remaining notes are on the crystal's structure and ground state.", "Its volume ends 6% smaller than in the measured structure from which it began. The calculation leaves out thermal and zero-point expansion."], "on_the_method": {"known_error": "We have no test on crystals of molecules or on bands as narrow as its electrons' and holes', whose masses depend strongly on the functional, and whose real carriers often hop as small polarons."}}, "run_times": {"this_property": ["r²SCAN+rVV10 single point with band energies, 6 runs (54 atoms, 20 k-points): from 14 s (bands at 1 k-point) to 2.5 min (bands at 320 k-points) on 16 vCPUs, summing to 4.7 min.", "BoltzTraP2, band interpolation and Boltzmann transport (54 atoms, 10 bands, 288 irreducible k-points): 6 s on 4 vCPUs (Intel Xeon).", "Together these used 75 vCPU-minutes."]}}